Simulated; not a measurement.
{"formula": "BaIrPd2Ga4", "space_group": "R-3m", "property": "relaxed structure and formation energy", "method": {"name": "r²SCAN", "program": "dft", "known_error": "On alloys and other crystals with few anions or none in our tests, it missed measured formation enthalpies by 0.05 eV per atom and volumes by 1.5% on average. Its competing phases and elements may have used any of our builds. Put on one zero, their energies agreed within 0.13 meV per atom in nine of ten, but about one magnetic run in fifty ended in another state."}, "notes": ["A learned potential took the relaxation's first steps, and DFT finished it. No distortion of lower symmetry was looked for, except any that an order of spins or orbitals brings, so the crystal may be unstable against one.", "The values with spin–orbit coupling rest on a further run, with no atom moved. All the others leave it out.", "The hull is built from a list of measured and predicted phases of these elements, in the same method. Most of those were relaxed by a learned potential and then loosely by DFT, which in a few left the potential's cell as it was.", "In our tests the cohesive energies of 22 transition metals missed by 0.4 eV per atom on average, and a compound carries its elements' errors in proportion.", "The states at the Fermi level are averaged over about 0.1 eV.", "A label such as Ga1 counts that element's sites, in the structure's order.", "Our list of phases has no other structure of this formula, so none was compared."], "structure": {"cell": {"a": 4.268, "c": 29.545}, "sites": [["Ba", "3a", 0, 0, 0], ["Ir", "3b", 0, 0, 0.5], ["Pd", "6c", 0, 0, 0.2268], ["Ga", "6c", 0, 0, 0.1364], ["Ga", "6c", 0, 0, 0.411]], "relaxed_in": "r²SCAN", "before_relaxation": {"source": "a calculated one from the Alexandria database", "space_group": "R-3m", "cell": {"a": 4.312, "c": 29.664}, "sites": [["Ba", "3a", 0, 0, 0], ["Ir", "3b", 0, 0, 0.5], ["Pd", "6c", 0, 0, 0.2275], ["Ga", "6c", 0, 0, 0.136], ["Ga", "6c", 0, 0, 0.4099]]}}, "values": {"formation_energy_eV_per_atom": -0.576, "energy_above_hull_meV_per_atom": 81, "cohesive_energy_eV_per_atom": 4.17, "band_gap_eV": 0.0, "states_at_fermi_level_per_eV_per_atom": 0.45, "unenhanced_sommerfeld_coefficient_mJ_per_K2_per_mol_of_atoms": 1.06, "density_g_per_cm3": 8.78, "volume_Å3_per_atom": 19.42, "magnetic_order": "none", "formation_energy_with_spin_orbit_eV_per_atom": -0.568, "band_gap_with_spin_orbit_eV": 0.0, "states_at_fermi_level_with_spin_orbit_per_eV_per_atom": 0.45, "dimensions_of_bonding": 3, "is_polar": false, "nearest_neighbours_Å": {"Pd–Ga": 2.61, "Ir–Ga": 2.62, "Ba–Ga": 3.37}, "neighbours": {"Ba": "6 Ga at 3.37 Å [octahedron, angles 79 to 101°]", "Ir": "8 Ga (6 at 2.62 and 2 at 2.63 Å) and 6 Pd at 3.04 Å", "Pd": "7 Ga (3 at 2.61, 3 at 2.62 and 1 at 2.67 Å) and 3 Ir at 3.04 Å", "Ga1": "4 Pd (3 at 2.62 and 1 at 2.67 Å), 3 Ir at 2.62 Å and 6 Ga (3 at 3.01 and 3 at 3.05 Å)", "Ga2": "3 Pd at 2.61 Å, 1 Ir at 2.63 Å, 3 Ga at 3.01 Å and 3 Ba at 3.37 Å"}, "shortest_distances_of_other_pairs_Å": {"Ba–Pd": 4.0}, "lowest_mixture_of_other_formulas": [{"formula": "BaIr2Ga3", "space_group": "Cmcm", "share_of_atoms": 0.375, "formation_energy_eV_per_atom": -0.632, "structure_is_from": "OQMD"}, {"formula": "BaPd2Ga3", "space_group": "Cmcm", "share_of_atoms": 0.375, "formation_energy_eV_per_atom": -0.683, "structure_is_from": "Alexandria"}, {"formula": "PdGa", "space_group": "P2_13", "share_of_atoms": 0.25, "formation_energy_eV_per_atom": -0.656, "structure_is_from": "the Materials Project"}], "energy_above_that_mixture_meV_per_atom": 81}, "notes_on_the_results": {"notes": ["The formation energy is relative to bcc Ba, fcc Ir, fcc Pd (ferromagnetic in r²SCAN, unlike the real metal; the moments lower that metal by about 10 meV per Pd atom) and α-Ga.", "No lower state came from starting with parallel or opposed spins."]}, "run_times": {"relaxation_and_ground_state": ["The learned potential PET-MAD, first guess at the structure, which DFT may not use (8 atoms): 11 s on 4 vCPUs (AMD EPYC).", "r²SCAN single point, 6 runs (8 atoms): from 9 s (256 k-points, light settings) to 18 s (722 k-points) on 4 vCPUs (AMD EPYC), summing to 80 s.", "r²SCAN single point, 3 runs (16 atoms, 128 k-points, spin-polarised, light settings): 11 to 21 s each on 16 vCPUs (AMD EPYC), summing to 52 s.", "r²SCAN relaxation, 2 runs (8 atoms): 10 s (338 k-points, 5 steps) and 13 s (722 k-points, 4 steps) on 16 vCPUs (AMD EPYC).", "r²SCAN single point with band energies (8 atoms, 392 k-points, bands at 156 k-points): 10 s on 16 vCPUs (AMD EPYC).", "r²SCAN single point with density of states (8 atoms, 121 k-points, 968-point k-mesh for the density of states): 16 s on 4 vCPUs (AMD EPYC).", "r²SCAN+SOC single point with density of states (8 atoms, 121 k-points, 968-point k-mesh for the density of states): 19 s on 16 vCPUs (AMD EPYC).", "Together these used 35 vCPU-minutes."]}}